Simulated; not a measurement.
{"material": "amorphous Sb₁₁Te₈₂S₇", "family": "selector and phase-change alloys", "design": {"base": "Te", "second": "Sb", "second_percent": 11, "third": "S", "third_percent": 7, "fourth": null, "fourth_percent": 0}, "nominal_atomic_percent": {"S": 7.0, "Sb": 11.0, "Te": 82.0}, "method": "One cell of this glass, which learned potentials quenched from the melt and DFT then relaxed. One cell's values scatter about the glass's. The melts were cooled under a load, which was chosen to bring six trial glasses near their measured densities. So fast a quench leaves more disorder than a real glass has, and the composition may really crystallise or unmix. VASP then calculated the cells in r²SCAN+rVV10 at one k-point, without spin. A cell counts as relaxed if no force is over 0.15 eV/Å. A learned potential proposes how the ions follow a strain or a field, and directions in which it slides are pinned. That can leave one cell's modulus a fifth too high. The moduli are Voigt's averages, an upper bound. Neighbours are counted within 0.4 Å of the sum of their covalent radii but not across four-membered rings, and their means are over the atoms. The mean bond length averages each kind of bond's median. The formation energy is from the elements' crystals and molecules, whose runs had their own cutoff and k-meshes, with no correction. The electrons' responses are plain r²SCAN's. The spectrum is of independent electrons on a finer mesh, with the empty bands raised by HSE06's shift. Tauc's line is fitted where α is 100,000 to 400,000 per cm. The index is at 1550 nm, from that spectrum alone. The index leaves out the defects' absorption, below the Tauc gap or under 0.25 eV in r²SCAN. A nearly gapless cell's index can be a fifth from the others'.", "check_against_measurements": {"summary": "Against measurements on chalcogenide films and glasses, this method's mean error, and its root-mean-square error in a change, were: density 3% low and 4% (32 cases, and 1 with no value); Young's modulus 14% low and 20% (32 cases); index 7% high and 11% (18 cases); dielectric constant κ 4% high and 24% (8 cases, and 2 with no value); Tauc gap 22% low and 29% (27 cases). Over amorphous materials of all sorts, they were 1% high and 2% for 50 bond lengths, and 1% high and 13% for 53 coordination numbers. Between like materials the Tauc gap did no better than predicting no change. There were too few cases to judge dielectric constant κ. No formation energy or thermal conductivity was compared.", "properties": {"density": {"bar": "met", "least_change_taken_as_resolved": "10%"}, "Young's modulus": {"bar": "missed, with an error in a change of 20%, against a bar of 13% and 44% for predicting no change", "least_change_taken_as_resolved": "22%"}, "refractive index": {"bar": "missed, with an error in a change of 11%, against a bar of 3.5% and 22% for predicting no change", "least_change_taken_as_resolved": "13%"}, "mean bond length": {"bar": "missed, with an error in a change of 2.7% among films, against a bar of 2% and 22% for predicting no change", "least_change_taken_as_resolved": "4%"}, "mean coordination number": {"bar": "missed, with an error in a change of 13% (15% among films), against a bar of 10% and 69% for predicting no change", "least_change_taken_as_resolved": "17%"}}, "failed": {"Tauc gap, between like materials": "an error in a change of 29%, against a bar of 9% and 24% for predicting no change"}}, "atoms_in_the_cell": {"S": 7, "Sb": 10, "Te": 80}, "density_g_per_cm3": 5.686, "youngs_modulus_gpa": 21.793, "mean_coordination": 2.433, "mean_bond_length_angstrom": 2.815, "formation_energy_ev_per_atom": 0.07, "bulk_modulus_gpa": 15.255, "shear_modulus_gpa": 8.635, "failures": [], "structure_from_the_learned_potential": {"cubic_cell_side_angstrom": 14.946, "positions_angstrom": {"S": [[6.856, 6.332, 10.666], [11.221, 7.91, 7.004], [8.008, 2.652, 11.321], [5.393, 1.781, 13.799], [7.762, 8.749, 7.66], [10.077, 11.032, 8.441], [7.017, 4.871, 13.867]], "Sb": [[9.461, 7.975, 5.279], [0.535, 2.013, 6.444], [5.744, 7.693, 8.959], [12.046, 11.617, 9.764], [2.96, 0.816, 13.401], [5.271, 14.257, 5.591], [5.819, 3.546, 12.074], [9.848, 8.547, 8.979], [6.619, 7.575, 12.883], [9.35, 4.49, 13.116]], "Te": [[7.759, 0.349, 12.588], [5.459, 7.369, 3.994], [11.477, 6.99, 3.443], [1.125, 14.337, 4.315], [0.086, 14.488, 13.208], [9.119, 14.836, 3.465], [12.777, 2.301, 11.923], [9.728, 10.659, 2.312], [12.189, 9.067, 1.523], [9.326, 5.239, 8.892], [4.137, 11.599, 3.754], [11.91, 4.426, 5.448], [7.904, 11.28, 11.098], [6.433, 9.678, 0.524], [10.55, 1.063, 9.391], [3.758, 9.006, 0.508], [10.185, 14.163, 11.485], [0.436, 12.153, 11.5], [2.073, 10.789, 13.512], [9.857, 11.578, 13.728], [12.546, 5.049, 11.526], [14.732, 1.98, 2.622], [6.616, 3.271, 8.483], [10.088, 6.544, 0.069], [2.446, 12.988, 6.644], [0.235, 3.896, 8.55], [3.904, 13.56, 11.828], [5.821, 10.177, 5.468], [3.19, 6.134, 9.783], [3.225, 2.836, 5.686], [13.734, 12.109, 3.855], [14.553, 7.578, 0.497], [6.806, 12.838, 3.242], [4.657, 4.141, 1.428], [12.825, 10.878, 13.9], [2.371, 8.506, 11.587], [6.209, 14.419, 1.054], [13.267, 12.812, 7.521], [12.887, 10.143, 5.637], [0.116, 4.114, 4.338], [10.813, 12.959, 1.096], [12.144, 1.841, 14.606], [0.812, 3.561, 14.9], [12.081, 1.663, 5.916], [12.113, 4.565, 8.772], [2.814, 6.391, 7.063], [12.048, 0.997, 3.231], [0.282, 13.846, 0.945], [6.654, 2.859, 2.836], [2.382, 2.238, 10.962], [9.97, 11.016, 5.066], [0.704, 9.37, 6.207], [0.713, 10.733, 2.29], [1.352, 10.212, 9.392], [9.519, 7.862, 12.643], [5.997, 5.369, 6.801], [0.024, 6.465, 7.233], [9.032, 14.265, 7.707], [6.558, 12.288, 7.26], [13.664, 0.186, 9.068], [7.965, 1.016, 5.754], [4.544, 1.373, 7.741], [5.897, 14.759, 10.398], [3.46, 6.688, 13.8], [13.457, 8.503, 12.627], [3.276, 13.832, 1.036], [9.435, 2.208, 14.933], [13.02, 8.949, 9.79], [1.605, 14.931, 8.643], [5.517, 9.836, 11.264], [1.661, 4.543, 12.368], [0.744, 8.3, 3.636], [3.332, 0.906, 3.344], [3.828, 11.32, 8.722], [9.109, 4.918, 6.008], [8.812, 4.682, 2.927], [7.383, 7.206, 1.989], [13.395, 5.048, 0.156], [7.016, 12.575, 13.602], [3.278, 5.747, 3.145]]}}, "structure_relaxed_by_dft": {"cubic_cell_side_angstrom": 15.04, "positions_angstrom": {"S": [[6.93, 6.373, 10.553], [11.305, 7.917, 7.109], [8.141, 2.474, 11.487], [5.248, 1.873, 13.909], [7.857, 8.824, 7.625], [10.251, 11.082, 8.535], [6.87, 4.856, 13.715]], "Sb": [[9.579, 7.912, 5.341], [0.676, 2.143, 6.667], [5.765, 7.661, 8.833], [12.196, 11.624, 9.982], [2.912, 0.911, 13.454], [5.45, 14.465, 5.833], [5.824, 3.293, 11.97], [9.874, 8.658, 9.029], [6.46, 7.547, 12.734], [9.257, 4.459, 13.116]], "Te": [[7.809, 0.134, 12.72], [5.592, 7.481, 4.15], [11.677, 6.969, 3.522], [1.034, 14.895, 4.09], [14.993, 14.472, 13.11], [9.04, 14.94, 3.544], [13.067, 2.213, 12.197], [9.827, 10.718, 2.34], [12.304, 8.972, 1.522], [9.438, 5.126, 8.896], [4.059, 11.546, 3.683], [12.11, 4.292, 5.546], [7.826, 11.23, 11.059], [6.472, 9.585, 0.45], [10.726, 0.937, 9.577], [3.759, 9.301, 0.701], [10.267, 14.126, 11.627], [0.418, 12.185, 11.308], [1.898, 10.972, 13.403], [9.874, 11.627, 13.876], [12.637, 4.908, 11.586], [14.766, 1.967, 2.716], [7.073, 3.33, 8.497], [9.878, 6.525, 0.052], [2.601, 13.231, 6.763], [0.259, 4.142, 8.645], [3.94, 13.687, 11.998], [5.822, 10.225, 5.468], [3.239, 6.164, 9.815], [3.363, 2.839, 5.783], [13.751, 12.316, 3.91], [14.84, 7.605, 0.789], [6.605, 12.689, 3.215], [4.812, 4.386, 1.465], [12.846, 11.029, 14.031], [2.307, 8.587, 11.64], [6.207, 14.321, 0.999], [13.422, 12.854, 7.751], [12.939, 10.272, 5.614], [0.185, 4.128, 4.445], [10.745, 13.09, 1.086], [12.268, 2.073, 14.848], [1.007, 3.625, 14.972], [12.194, 1.562, 5.95], [12.254, 4.353, 8.835], [2.893, 6.371, 7.085], [11.768, 0.85, 3.308], [0.182, 14.074, 0.786], [6.785, 2.883, 2.719], [2.252, 2.322, 10.973], [10.044, 11.06, 5.082], [0.756, 9.525, 6.172], [0.475, 11.053, 2.081], [1.27, 10.117, 9.212], [9.361, 8.091, 12.872], [6.157, 5.359, 6.829], [0.14, 6.697, 7.075], [9.117, 14.312, 7.894], [6.602, 12.403, 7.387], [13.818, 0.117, 9.304], [8.215, 1.068, 5.944], [4.693, 1.46, 7.851], [5.837, 14.982, 10.562], [3.305, 7.087, 14.024], [12.976, 8.56, 12.866], [3.238, 13.974, 0.948], [9.529, 2.222, 14.974], [13.139, 8.87, 10.049], [1.7, 0.116, 8.839], [5.344, 9.88, 11.207], [1.755, 4.669, 12.507], [1.096, 8.678, 3.432], [3.477, 0.857, 3.254], [3.708, 11.409, 8.597], [9.273, 4.886, 5.899], [9.001, 4.653, 2.9], [7.477, 7.265, 1.973], [13.681, 5.031, 0.451], [6.976, 12.456, 13.596], [3.398, 5.791, 3.314]]}}, "run_times": ["melt and quench on a learned NEP in LAMMPS, and an anneal on PET-MAD-S 1.6, 6 runs (97 to 104 atoms): 630 to 1,061 s each on 4 vCPUs (AMD EPYC, Intel Xeon).", "r²SCAN+rVV10 relaxation in VASP, 6 runs (97 to 104 atoms): 1,144 to 3,226 s each on 16 vCPUs (AMD EPYC, Intel Xeon).", "a step, with no result, 4 runs: 82 to 11,936 s each on 16 vCPUs (AMD EPYC, Intel Xeon).", "r²SCAN+rVV10 elastic constants in VASP, 5 runs (97 to 104 atoms): 1,368 to 2,177 s each on 16 vCPUs (AMD EPYC, Intel Xeon).", "HSE06 levels in VASP, 4 runs (97 to 104 atoms): 264 to 368 s each on 16 vCPUs (AMD EPYC).", "r²SCAN optical spectrum in VASP, 4 runs (97 to 104 atoms): 630 to 1,729 s each on 16 vCPUs (AMD EPYC, Intel Xeon).", "r²SCAN+rVV10 elastic constants in VASP, with no result: 367 s on 16 vCPUs (Intel Xeon)."]}